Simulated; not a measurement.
{"material": "amorphous Y₈₁Al₁₉ oxide", "nominal_atomic_percent": {"Al": 7.6, "O": 60.0, "Y": 32.4}, "how_its_cells_were_made": "The learned potential PET-MAD-S 1.6 cooled 6 melts of about 100 atoms (starting temperature 3700 to 4200 K) at 81 to 260 K/ps, with its pressure corrected to DFT's, to 45% of their starting temperature, and then to 300 K in a few ps. VASP, in r²SCAN+rVV10 without spin, then relaxed each glass's atoms and volume at 0 K. Springs kept the hot anions from pairing. So fast a quench leaves more disorder than a real glass has, and the composition may really crystallise or unmix.", "cell": "Number 3 of 6. One cell's values scatter about the glass's.", "atoms_in_the_cell": {"Al": 8, "O": 60, "Y": 32}, "structure": {"method": "A learned potential's quench, last relaxed in r²SCAN+rVV10 by our DFT code.", "cubic_cell_side_angstrom": 11.114, "positions_angstrom": {"Al": [[5.5, 3.33, 1.61], [2.39, 9.72, 7.63], [5.04, 0.27, 1.54], [8.11, 3.77, 8.71], [9.67, 7.96, 0.23], [2.63, 10.81, 2.83], [5.87, 9.48, 7.78], [6.69, 7.61, 5.81]], "O": [[2.06, 9.01, 9.27], [8.83, 8.78, 1.52], [10.08, 9.07, 4.16], [5.75, 6.13, 5.57], [3.3, 1.17, 9.73], [4.04, 8.38, 0.61], [3.79, 4.3, 5.59], [6.79, 2.66, 8.38], [6.8, 8.73, 4.39], [5.41, 1.65, 2.55], [2.07, 1.2, 3.49], [0.4, 0.46, 0.32], [3.92, 2.91, 0.78], [9.04, 8.92, 9.99], [9.35, 3.21, 7.56], [5.66, 0.4, 10.96], [4.9, 4.26, 2.99], [10.08, 5.85, 8.08], [5.73, 9.04, 9.49], [8.46, 0.35, 0.85], [4.12, 3.31, 8.36], [7.34, 3.65, 5.57], [5.15, 8.61, 6.36], [1.16, 6.59, 2.22], [3.36, 7.15, 3.89], [7.3, 3.39, 2.16], [6.77, 10.88, 7.17], [7.42, 8.42, 7.23], [1.35, 9.66, 2.78], [1.52, 2.37, 6.24], [2.09, 8.52, 6.36], [8.2, 6.68, 5.33], [2.16, 5.71, 7.24], [4.05, 10.19, 3.64], [3.3, 0.05, 1.2], [8.82, 3.76, 10.31], [7.5, 0.47, 4.7], [4.6, 6.13, 8.38], [9.91, 0.75, 6.15], [9.86, 6.24, 0.26], [4.6, 1.46, 5.75], [0.08, 8.83, 0.29], [1.35, 0.03, 7.8], [3.33, 5.81, 0.11], [6.48, 6.67, 2.34], [1.16, 3.2, 9.34], [8.93, 5.52, 2.88], [1.97, 4.08, 3.39], [1.16, 6.37, 9.69], [9.87, 0.85, 9.29], [5.99, 4.21, 0.05], [6.19, 10.11, 1.96], [0.13, 3.51, 0.84], [0.23, 6.33, 5.38], [7.31, 6.96, 10.62], [4.03, 10.4, 7.82], [9.98, 1.21, 2.81], [10.62, 3.71, 4.69], [7.48, 5.26, 8.04], [10.3, 8.89, 7.61]], "Y": [[9.8, 1.84, 0.12], [0.12, 1.63, 4.51], [10.98, 10.11, 9.5], [3.2, 5.5, 2.35], [10.99, 4.77, 2.63], [7.85, 5.24, 0.8], [10.52, 10.29, 1.98], [3.76, 2.62, 4.1], [6.83, 4.97, 3.89], [7.73, 1.26, 2.75], [5.23, 2.39, 10.0], [2.03, 1.98, 0.23], [8.41, 7.21, 8.66], [2.85, 4.93, 9.15], [7.3, 9.83, 0.03], [1.88, 7.6, 0.22], [3.89, 10.21, 10.19], [5.61, 4.37, 7.05], [9.07, 9.78, 6.05], [11.08, 1.85, 7.82], [3.21, 1.5, 7.47], [0.62, 7.19, 7.6], [9.34, 4.99, 6.08], [5.2, 6.85, 10.38], [7.8, 1.67, 6.56], [8.48, 7.67, 3.36], [10.83, 4.8, 10.03], [1.58, 4.46, 5.57], [5.55, 10.67, 5.18], [5.08, 8.36, 2.76], [3.78, 6.86, 6.18], [1.17, 7.96, 4.15]]}}, "density": {"method": "The volume that VASP's r²SCAN+rVV10 gave after the learned potential's quench.", "known_error": "It was 4% from the measured density (root mean square) in 45 oxide glasses and dense films.", "g_per_cm3": 4.86}, "thermal_conductivity": {"method": "Calculated by the harmonic theory of Allen and Feldman, in r²SCAN+rVV10 without spin, by our plane-wave PAW DFT code. That relaxed the cell's atoms again at its volume, to 0.003 eV/Å, and found its force constants by perturbation theory, at 500 eV and Γ. They were interpolated to 4×4×4 wavevectors, with the long-ranged forces of the Born charges. A mode's diffusivity sums its couplings to the others by the heat flux, and we gave that sum's delta function a Gaussian's standard deviation of 1.1 meV, which is four spacings of the lower half of the modes. The modes have Bose–Einstein statistics, and the structure is frozen at every temperature. Anharmonicity, the long free paths of sound waves, any electrons' heat and a film's interfaces are left out.", "known_error": "It usually reads low, and it failed its check on films. For about 55 bulk oxide glasses at room temperature, it gave a median 0.8 of the measured value, and 0.65 to 1.1 for eight in ten. About a quarter of those were measured as diffusivities, which we multiplied by our own heat capacities. For 19 oxide and nitride films the median was 0.8 too, but that range was 0.5 to 1.6, and it predicted the changes between one laboratory's films no better than assuming none. In–Zn and In–Ga–Zn oxides read 0.45 to 0.75, and no oxide of Hf or Zr could be checked. Other temperatures are nearly unchecked, and the cold values can be much lower still, as Si₃N₄'s was at 100 K.", "at_300_k_w_per_m_k": 0.907, "along_x_y_and_z_at_300_k_w_per_m_k": [0.921, 0.922, 0.878], "by_temperature_w_per_m_k": {"100 K": 0.478, "150 K": 0.656, "200 K": 0.774, "250 K": 0.853, "300 K": 0.907, "400 K": 0.971, "500 K": 1.01, "600 K": 1.03}}, "dielectric_response": {"method": "Perturbation theory in r²SCAN+rVV10 by our DFT code, on a shifted 2×2×2 mesh, with the ions' part from the harmonic modes at Γ. One soft mode can dominate that part in a cell.", "known_error": "These weren't themselves checked against measurements. In 356 oxide cells both constants were a median 2% above those of a method in VASP, whose static constant erred by about 25% against measured oxides. That one was 1.6 to 1.8 times too high for five of nine films with much La or Zr, and only 0.4 to 0.6 of the four highest measured constants, those of Nb₂O₅, SrTa₂O₆, LaLuO₃ and a bismuth borate.", "electronic_dielectric_constant": 3.74, "static_dielectric_constant": 17.3, "mean_born_charges_e": {"Al": 2.67, "O": -2.32, "Y": 3.68}}, "notes_on_the_results": {"remarks": ["1 of the 6 melts showed Bragg peaks at first, and ended amorphous only when cooled again, faster."]}, "run_times": ["r²SCAN+rVV10 relaxation, perturbation theory with a field and Allen–Feldman sums in our DFT code (100 atoms): 698 s on 16 vCPUs (AMD EPYC)."]}